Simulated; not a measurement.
{"fragment": "BHOC(CF3)(CHC(CF3)(O))", "formula": "BC5H2O2F6", "face": "Rh(100)", "about": "Part of a network of reactions for the thermal atomic layer deposition of Rh on itself. The slab was cut from the crystal at rev-vdW-DF2's lattice (a = 3.811 Å), and is 7.6 Å thick, with its lowest 60% of atoms held. In rev-vdW-DF2 its surface energy is 14% above that of the lowest face that was tried, (111). In rev-vdW-DF2's tests of this slab with Cl, CO and an adatom, a finer k-mesh than the energies' moved an energy of adsorption by up to 0.01 eV (0.6%), a wider cell (where the site was the same) by 0.007 eV (0.4%), and more held layers by 0.02 eV (1.1%), where the percentages are of those energies' mean size.", "method": "Plane-wave PAW DFT. rev-vdW-DF2 made the structures and vibrations, from starts that learned potentials proposed, and r²SCAN+rVV10, optB88-vdW and RPBE are single points on those structures. optB88-vdW is close kin to rev-vdW-DF2, so their agreement shows little, and RPBE has no dispersion, so it binds large fragments too weakly. A star marks what is adsorbed. Each fragment is alone in its cell on a clean face, where a film that grows is crowded and rough. Energies are electronic, with no zero-point energy unless they say so. The slab is Rh125, with its lowest 75 atoms held, in a cell of 1.82 nm² by 25 Å, with a dipole correction. Its k-mesh is 2×2 shifted for structures and 3×3 shifted for energies, which are extrapolated from a Gaussian smearing of 0.2 eV. Each energy had a search for lower electronic states. rev-vdW-DF2's also tested for a magnet, and the other methods have spin only where it found one. Free molecules and solids were relaxed in rev-vdW-DF2 too, in cells and meshes of their own, and each method has one cutoff for them and the slab. Atoms count as bonded within 1.22 times the sum of their covalent radii plus 0.1 Å, and hollows of different stacking aren't told apart. Wavenumbers are with the slab held still, so by the reduced mass the stretch of a bond to one of its atoms is too low, by up to about half where that atom is much the lighter.", "search": "The learned potential PET-MAD relaxed 112 starts, which were made by docking it at random sites. It then tried 96 changes to the lowest. Another learned potential relaxed 144 more starts. DFT relaxed 5 of the proposed structures.", "known_errors": ["Against 9 binding energies of H, O and small molecules on Ru, Rh and Ir, derived from measurements, the mean absolute error was 0.33 eV (29% of the mean size) in rev-vdW-DF2, 0.49 (43%) in r²SCAN+rVV10, 0.33 (29%) in optB88-vdW and 0.29 (25%) in RPBE. In rev-vdW-DF2, all of them were too strong. RPBE's error is mostly that of NH₃ and two alkanes, which it binds too weakly or not at all. In rev-vdW-DF2, 7 differences between them of over 0.2 eV (0.61 on average) were 25% off, and 100% had the right sign. So rev-vdW-DF2 missed our pass mark (0.2 eV and 25%, with differences under 50% off and 85% right in sign). Trends between faces are barely tested. No measured case had a halogen, a precursor or a large ligand, or was on Mo or a compound.", "A random 75 early fragments were searched again, about three times as hard and from another seed. In rev-vdW-DF2 that found a state over 0.1 eV lower (3% of a mean formation energy) in 6 of them, by at most 0.8 eV. The larger ones among them had had about 50 to 65 starts on PET-MAD, where later ones have 112."], "first_starts_that_became_something_else_on_PET-MAD": {"BOC(CF3)(CHC(CF3)(O))* + H*": 83, "BOC(CF2)(CHC(CF3)(O))* + F* + H*": 4, "BOC(CC(CF3)(O))(CF3)* + 2 H*": 3, "[O][C]([CH]1[BH]2[O][C]21[C]([F])([F])[F])[C]([F])([F])[F]*": 2, "others": 12}, "formation_energy_eV": {"reaction": "BH3(g) + 2 H2O(g) + 5 CH4(g) + 6 HF(g) → BHOC(CF3)(CHC(CF3)(O))* + 15.5 H2(g)", "rev-vdW-DF2": 5.67, "r²SCAN+rVV10": 5.71, "optB88-vdW": 5.6, "RPBE": 9.6, "range": "4.00 eV, 60% of their mean size (0.11 eV without RPBE)", "signs": "agree"}, "in_rev-vdW-DF2": {"bonded": "B to 4 Rh; H to 2 Rh; C to 1 Rh (×3); O to 2 Rh", "bonds_to_the_slab_Å": {"B1–Rh(s)": [2.18, 2.21, 2.22, 2.25], "H2–Rh(s)": [1.81, 1.86], "C4–Rh(s)": [2.14], "C5–Rh(s)": [2.22], "C7–Rh(s)": [2.15], "O8–Rh(s)": [2.12, 2.26]}, "own_bonds_Å": {"B1–H2": 1.53, "B1–O3": 1.4, "O3–C4": 1.45, "C4–C5": 1.51, "C5–C7": 1.46, "C7–O8": 1.36, "C7–C9": 1.53, "C9–F10": 1.35, "C9–F11": 1.35, "C9–F12": 1.36, "C4–C13": 1.54, "C13–F14": 1.36, "C13–F15": 1.35, "C13–F16": 1.35}, "bader_charge_e": -0.76, "bader_charges_e": {"B1": 1.0, "O3": -1.22, "C4": 0.36, "C5": -0.11, "C7": 0.55, "O8": -0.97, "C9": 1.74, "F10": -0.64, "F11": -0.61, "F12": -0.64, "C13": 1.74, "F14": -0.64, "F15": -0.64, "F16": -0.61}, "work_function_eV": {"clean": 5.37, "with_it": 5.64}, "d_band_centre_of_the_bonded_atoms_when_clean_eV": -1.69, "largest_move_of_a_slab_atom_Å": 0.2, "wavenumbers_cm-1": "52 54 63 66 69 81 121 150 187 211 224 251 300 316 317 341 367 402 409 447 450 479 508 541 547 596 613 642 676 692 714 742 773 856 918 956 1046 1055 1066 1094 1098 1125 1171 1198 1216 1291 1352 3033", "poses_and_their_eV_above_it_on_the_structures_mesh": [["B to 4 Rh; H to 2 Rh; C to 1 Rh (×3); O to 2 Rh", 0.0], ["B to 4 Rh; H to 2 Rh; C to 1 Rh (×3); O to 2 Rh", 0.2], ["B to 2 Rh; C to 1 Rh (×3); O to 2 Rh", 0.27]], "structure_Å": "B1 0.00 0.00 1.19; H2 -1.52 0.02 1.31; O3 0.64 0.00 2.43; C4 1.94 -0.53 2.05; C5 3.07 0.47 2.03; H6 3.94 0.14 2.61; C7 2.92 1.92 1.98; O8 1.74 2.50 1.67; C9 3.70 2.71 3.04; F10 4.95 2.23 3.23; F11 3.06 2.65 4.23; F12 3.81 4.03 2.71; C13 2.23 -1.65 3.07; F14 3.44 -2.23 2.85; F15 1.30 -2.63 3.03; F16 2.25 -1.16 4.33; Rh(s) -1.36 -1.37 0.08; Rh(s) -1.41 1.34 0.07; Rh(s) 1.39 -1.30 0.13; Rh(s) 1.22 1.37 -0.05; Rh(s) 3.96 1.34 0.20; Rh(s) 1.34 4.05 0.07"}, "doubts": ["Some of these results are doubtful; see the notes after them."], "notes_on_the_results": {"doubts": ["In DFT 2 of its 5 starts didn't stay whole, and the lowest of those became BOC(CF3)(CHC(CF3)(O))* + H*, so this minimum may be a high and short-lived one, whose energy is no guide to how strongly the face binds it."]}, "run_times": ["a search for a fragment's poses with the learned potential PET-MAD (141 atoms): 1,572 s on 16 vCPUs (AMD EPYC).", "relaxations with a learned potential, and not DFT (141 atoms): 24 s on one shared H100.", "rev-vdW-DF2 relaxation of a slab, 6 runs (125 to 141 atoms): 188 to 1,845 s each on 16 vCPUs (AMD EPYC, Intel Xeon).", "a run of the DFT code that needed more memory, 2 runs (125 to 141 atoms): 394 to 912 s each on 16 vCPUs (AMD EPYC, Intel Xeon).", "rev-vdW-DF2 single point on a slab, with a search for lower electronic states, 2 runs (125 to 141 atoms): 483 to 1,073 s each on 32 vCPUs (AMD EPYC, Intel Xeon).", "r²SCAN+rVV10 single point on a slab, with a search for lower electronic states, 2 runs (125 to 141 atoms): 561 to 934 s each on 16 vCPUs (Intel Xeon).", "optB88-vdW single point on a slab, with a search for lower electronic states, 2 runs (125 to 141 atoms): 151 to 261 s each on 16 vCPUs (AMD EPYC, Intel Xeon).", "RPBE single point on a slab, with a search for lower electronic states, 2 runs (125 to 141 atoms): 157 to 285 s each on 16 vCPUs (AMD EPYC, Intel Xeon).", "rev-vdW-DF2 single point on a slab, with a search for lower electronic states (125 atoms): 210 s on 16 vCPUs (Intel Xeon).", "rev-vdW-DF2 force constants of an adsorbate by finite differences in the DFT code, 3 runs (141 atoms): 1,497 to 3,134 s each on 16 vCPUs (AMD EPYC, Intel Xeon)."]}